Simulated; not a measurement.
{"formula": "Tl3AgMn2Cl9", "space_group": "P-3m1", "property": "Bader charges", "method": {"name": "r²SCAN+U+rVV10 (U = 1.7 eV on Mn), with Bader's analysis of the density", "program": "our DFT code", "known_error": "In our tests on over 100 crystals, our DFT code's and VASP's mean charges of an element differed by 0.01 e in the median, and by about 0.3 e at most, in perchlorates, where our DFT code's match a calculation with all the electrons."}, "notes": ["Sites are numbered by element in the order of the structure's list, and are given only where an element's atoms differ by 0.05 e or more.", "A Bader charge is not an oxidation state: in a salt it's usually smaller, and in an alloy it also counts how the atoms share the space.", "Our own script averages the atoms' charges, and gives any maximum of the density on a bond between two like atoms of a non-metal or metalloid to those atoms.", "Electrons between the atoms, as in an electride, count as an atom's unless the density has a maximum there.", "The values leave out spin–orbit coupling.", "The remaining notes are on the crystal's structure and ground state.", "r²SCAN+U+rVV10 can choose the wrong magnetic order, or give one to a crystal that really has none."], "caution": "The crystal's structure or ground state is in some doubt; see the notes after the results.", "structure": {"cell": {"a": 7.056, "c": 8.664}, "sites": [["Tl", "1a", 0, 0, 0], ["Tl", "2d", "1/3", "2/3", 0.346], ["Ag", "1b", 0, 0, 0.5], ["Mn", "2d", "1/3", "2/3", 0.8349], ["Cl", "3e", 0.5, 0, 0], ["Cl", "6i", 0.171, 0.829, 0.674]], "relaxed_in": "r²SCAN+U+rVV10 (U = 1.7 eV on Mn)", "starting_structure": "a calculated one from the Alexandria database"}, "values": {"mean_charges_e": {"Tl": 0.81, "Ag": 0.77, "Mn": 1.5, "Cl": -0.69}, "charges_of_unlike_sites_e": {"Cl1": -0.73, "Cl2": -0.67}, "mean_basin_volumes_Å3": {"Tl": 31.1, "Ag": 16.1, "Mn": 10.2, "Cl": 27.1}}, "ground_state": {"method": "r²SCAN+U+rVV10", "program": "our DFT code", "energy_above_hull_meV_per_atom": 17, "magnetic_order": "ferromagnetic"}, "notes_on_the_results": {"notes": ["The remaining notes are on the crystal's structure and ground state.", "The ground state's Fermi level lies about 0.6 eV below a gap of about 2.7 eV, with 1 hole between them for every 15 atoms.", "The crystal comes out as a metal with its U, which suits insulators: a U favours moments, and an order of charges or orbitals that would open a gap can be missed."]}, "run_times": {"this_property": ["Our DFT code, r²SCAN+U+rVV10 single point with Bader charges (15 atoms, 288 k-points, spin-polarised): 36 s on 16 vCPUs (Intel Xeon)."]}}